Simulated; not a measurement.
{"material": "amorphous SiO₂/largely crystalline HfO₂ with an oxide layer of Ba, at 3.6×10¹⁴ cations/cm²", "family": "thinner and thicker dipole layers between amorphous silica and largely crystalline hafnia", "design": {"dopant": "Ba", "codopant": null, "share": 50, "cations": 4}, "added_cations_1e14_per_cm2": {"Ba": 3.63}, "method": "Learned potentials made this structure. NEP89 quenched the two films, and PET-MAD relaxed them, and then, with every mass set to 25 u, melted the middle of the stack at 5000 K, held it at 3200 K for 4.5 ps, cooled it to 1400 K in 9 ps and then to 100 K, and relaxed it. r²SCAN at 500 eV (PAW, Γ point, dipole correction) then relaxed it for up to 12 steps, towards 0.12 eV/Å. Atoms tagged 0 stayed where the potentials put them, and those tagged 2 moved as one body. The undoped stacks' and crystalline oxides' values were calculated beforehand in the DFT code, with the same PAW files. A threshold shift is the vacuum step of a blank, which is the same stack with a layer of HfO₂, less this stack's. The blank's layer has as many cations as this one. What HSE06 adds to the blank is taken from a blank with eight. No cell was tested for whether bonds still join the silica to the hafnia.", "check_against_measurements": "At this dose the method failed its check. With La, Al and Y, mean shifts from the blank were 0.165 V off, where predicting no shift gives 0.166, though the three came out in the measured order. From the stack with no layer, which wasn't the check's zero, they were 0.05 V off. The measured values were interpolated or scaled from other doses, and the other elements and quantities are unchecked at this one. No measured shift was compared for Ba.", "limits": "There is no silicon channel, gate metal or fixed charge, and the layer was put at the interface by hand. The potentials have no explicit long-range electrostatics. PET-MAD's energies favour large dipoles more than r²SCAN's do, so it probably exaggerates differences between layers. The slab's free faces can set its gap. The melt's height is fixed by an assumed volume for each oxide, which the added thickness mostly repeats.", "note": "This is one small glass. Its step scatters from glass to glass by 0.6 to 1.2 V, depending on the layer, so only the mean of many is a prediction. A state's shares are as the DFT code divides it among the atoms, and another division would give other shares.", "zero_of_the_shifts": "The blank only adds HfO₂ to HfO₂, which should shift nothing, yet its vacuum step lies 0.21 ± 0.05 V from that of the stack with no layer, for an unknown cause. So the zero of these shifts is unsure by about that much, and those from the blank were mostly more negative than the measured ones.", "threshold_shift_of_all_cells_V": {"mean": -0.871, "standard_error": 0.087, "cells": 127, "mean_from_the_stack_with_no_layer": -0.658}, "r2SCAN": {"vacuum_step_hafnia_less_silica_eV": 0.793, "slab_gap_eV": 3.211, "highest_filled_state_shares": {"O": 0.95, "Si": 0.0, "Hf": 0.05, "Ba": 0.0}, "lowest_empty_state_shares": {"O": 0.7, "Si": 0.25, "Hf": 0.01, "Ba": 0.04}, "threshold_shift_V": -2.325, "largest_force_left_eV_per_angstrom": 0.063, "dopants": {"Ba": {"effective_coordination_number": 4.85, "oxygen_bond_angstrom": 2.66, "share_of_its_oxygens_on_Si": 0.25, "share_of_its_oxygens_on_Hf": 0.81}}, "Si_O_Si_bridges": 46, "oxygens_on_one_Si": 4, "O_O_bonds": 0}, "structure_from_the_learned_potentials": {"cell_angstrom": [10.5, 10.5, 28.0], "elements": "O O O O O O Si O Si Si Si O O O O O Si Si Si O O O O O O Si Si Si O O O Si O O O O Si O O O O Si O O O O Si Si O O Si Si O O Si O O O O O Si Si Si Si O O O Si O O O Si O O Hf O O Hf Hf Hf O O O Hf O O O O Hf O O O Hf O O Hf O O O O Hf O Hf O O Hf O O O O O O Hf Hf Hf O Hf Hf O O O Hf Hf O Hf O O O Hf O Hf O O O O O O O O Hf Hf O O Hf O Ba Ba O O O Ba Ba", "tags": "01000110010010111010110110011101111010000110111101110000110000011010101022221112112112212212212122211122122221112211111112221112121121212122221111111111", "positions_angstrom": [[2.609, 7.785, 8.148], [5.995, 6.828, 11.486], [5.663, 5.964, 8.365], [4.306, 8.141, 6.2], [8.296, 1.01, 6.036], [7.947, 8.415, 11.844], [8.685, 1.877, 11.512], [8.242, 5.737, 7.36], [5.286, 4.387, 8.299], [9.763, 4.59, 11.521], [10.488, 8.053, 6.314], [6.395, 3.799, 7.289], [3.405, 5.89, 11.633], [2.153, 3.563, 5.58], [5.272, 3.609, 9.72], [1.049, 9.72, 9.532], [1.928, 5.747, 10.954], [8.825, 5.439, 5.874], [1.268, 8.151, 9.012], [3.838, 4.085, 7.637], [4.688, 0.699, 10.18], [3.906, 10.376, 14.973], [0.274, 1.742, 5.87], [7.389, 2.642, 10.859], [5.77, 9.962, 12.296], [6.728, 1.001, 6.367], [0.624, 3.317, 6.114], [4.643, 0.57, 11.806], [7.816, 6.964, 9.602], [9.711, 1.059, 10.579], [6.477, 1.127, 7.995], [5.791, 0.177, 9.114], [0.723, 5.203, 12.001], [7.037, 10.099, 10.01], [5.723, 4.451, 12.107], [6.797, 8.0, 7.384], [0.873, 3.555, 9.23], [1.538, 8.068, 5.796], [9.853, 0.628, 8.064], [2.889, 5.972, 6.125], [6.051, 10.086, 5.943], [2.702, 10.117, 13.919], [1.252, 1.973, 9.448], [4.785, 4.361, 5.22], [5.155, 2.084, 12.153], [2.01, 4.554, 9.835], [4.923, 5.897, 12.318], [0.262, 0.663, 9.397], [9.567, 6.902, 5.576], [9.988, 4.039, 10.001], [7.26, 9.873, 11.604], [7.59, 6.941, 11.191], [9.976, 4.324, 5.544], [4.895, 9.647, 8.264], [7.15, 6.618, 8.177], [6.222, 2.207, 5.383], [2.268, 8.55, 13.921], [1.358, 7.14, 10.302], [7.487, 4.775, 5.111], [0.604, 3.731, 7.668], [3.409, 4.463, 6.103], [5.507, 8.925, 6.946], [6.265, 3.812, 5.669], [5.87, 3.169, 11.145], [3.23, 0.196, 12.439], [0.049, 7.833, 7.966], [9.408, 3.154, 12.333], [2.859, 7.511, 6.564], [8.568, 5.707, 11.732], [9.984, 9.557, 5.965], [8.05, 0.613, 12.349], [9.77, 0.587, 6.457], [8.872, 3.614, 20.875], [1.879, 8.865, 20.882], [7.122, 10.279, 21.361], [3.622, 1.219, 22.889], [0.042, 4.808, 19.222], [4.117, 1.291, 16.421], [2.015, 3.335, 18.601], [5.374, 2.366, 22.463], [5.726, 4.725, 17.088], [7.085, 7.568, 19.114], [3.627, 8.91, 22.84], [0.106, 0.786, 17.637], [3.499, 7.643, 18.286], [1.875, 6.143, 21.073], [7.125, 6.47, 22.885], [0.264, 7.524, 18.8], [7.124, 5.029, 21.359], [1.874, 3.616, 20.878], [1.538, 4.536, 17.093], [5.377, 3.612, 20.876], [3.623, 10.278, 21.364], [6.112, 1.733, 16.175], [8.874, 8.863, 20.879], [7.161, 6.145, 17.685], [0.125, 6.47, 22.887], [5.372, 0.892, 21.075], [7.124, 1.22, 22.885], [1.81, 1.75, 17.047], [0.001, 5.992, 17.481], [3.957, 2.331, 18.238], [8.873, 2.367, 22.46], [3.625, 3.661, 22.834], [8.81, 10.002, 17.224], [1.876, 7.614, 22.465], [1.874, 0.893, 21.074], [0.123, 1.221, 22.887], [3.626, 6.468, 22.885], [3.783, 2.814, 15.227], [0.93, 6.912, 15.948], [3.601, 4.668, 19.23], [0.124, 10.28, 21.363], [3.624, 5.029, 21.359], [8.868, 8.64, 18.764], [0.224, 2.294, 19.006], [5.35, 3.672, 18.768], [0.631, 8.742, 15.166], [7.052, 2.376, 18.859], [1.315, 0.337, 14.382], [5.5, 10.16, 17.294], [5.375, 7.615, 22.461], [1.874, 2.366, 22.463], [0.123, 8.911, 22.838], [5.274, 8.7, 18.636], [3.568, 9.983, 19.258], [7.175, 4.848, 19.275], [8.874, 0.89, 21.072], [1.96, 8.778, 18.764], [5.372, 8.864, 20.876], [7.236, 0.838, 17.623], [7.199, 10.07, 19.253], [5.375, 6.141, 21.07], [9.006, 1.995, 17.161], [7.121, 8.912, 22.835], [1.222, 9.57, 16.989], [7.124, 3.663, 22.837], [5.84, 7.471, 16.901], [0.121, 3.662, 22.834], [0.124, 5.03, 21.36], [8.875, 7.615, 22.464], [8.875, 6.142, 21.073], [0.084, 10.075, 19.258], [8.944, 3.424, 18.737], [8.794, 7.27, 17.185], [6.984, 8.844, 15.022], [1.342, 2.968, 14.808], [8.824, 4.764, 17.182], [4.951, 6.154, 13.871], [9.371, 8.742, 14.527], [3.566, 6.256, 16.118], [6.14, 3.691, 14.722]]}, "structure_after_r2SCAN": {"cell_angstrom": [10.5, 10.5, 28.0], "elements": "O O O O O O Si O Si Si Si O O O O O Si Si Si O O O O O O Si Si Si O O O Si O O O O Si O O O O Si O O O O Si Si O O Si Si O O Si O O O O O Si Si Si Si O O O Si O O O Si O O Hf O O Hf Hf Hf O O O Hf O O O O Hf O O O Hf O O Hf O O O O Hf O Hf O O Hf O O O O O O Hf Hf Hf O Hf Hf O O O Hf Hf O Hf O O O Hf O Hf O O O O O O O O Hf Hf O O Hf O Ba Ba O O O Ba Ba", "tags": "01000110010010111010110110011101111010000110111101110000110000011010101022221112112112212212212122211122122221112211111112221112121121212122221111111111", "positions_angstrom": [[2.609, 7.785, 8.148], [5.975, 6.835, 11.436], [5.663, 5.964, 8.365], [4.306, 8.141, 6.2], [8.296, 1.01, 6.036], [7.933, 8.425, 11.808], [8.662, 1.894, 11.516], [8.242, 5.737, 7.36], [5.286, 4.387, 8.299], [9.742, 4.602, 11.504], [10.488, 8.053, 6.314], [6.395, 3.799, 7.289], [3.382, 5.917, 11.588], [2.153, 3.563, 5.58], [5.276, 3.626, 9.72], [1.042, 9.732, 9.516], [1.905, 5.766, 10.94], [8.825, 5.439, 5.874], [1.264, 8.165, 9.013], [3.838, 4.085, 7.637], [4.68, 0.717, 10.165], [3.745, 10.54, 14.932], [0.274, 1.742, 5.87], [7.373, 2.685, 10.878], [5.744, 9.981, 12.285], [6.728, 1.001, 6.367], [0.624, 3.317, 6.114], [4.612, 0.589, 11.798], [7.824, 6.956, 9.591], [9.681, 1.079, 10.568], [6.477, 1.127, 7.995], [5.785, 0.183, 9.121], [0.702, 5.217, 11.977], [7.027, 10.107, 10.013], [5.667, 4.486, 12.117], [6.797, 8.0, 7.384], [0.858, 3.563, 9.236], [1.538, 8.068, 5.796], [9.853, 0.628, 8.064], [2.889, 5.972, 6.125], [6.051, 10.086, 5.943], [2.562, 10.255, 13.866], [1.235, 1.984, 9.45], [4.785, 4.361, 5.22], [5.127, 2.101, 12.142], [1.992, 4.57, 9.82], [4.888, 5.948, 12.3], [0.247, 0.674, 9.411], [9.567, 6.902, 5.576], [9.969, 4.058, 9.981], [7.242, 9.882, 11.614], [7.572, 6.953, 11.181], [9.976, 4.324, 5.544], [4.895, 9.647, 8.264], [7.15, 6.618, 8.177], [6.222, 2.207, 5.383], [2.093, 8.699, 13.916], [1.332, 7.154, 10.29], [7.487, 4.775, 5.111], [0.604, 3.731, 7.668], [3.409, 4.463, 6.103], [5.507, 8.925, 6.946], [6.265, 3.812, 5.669], [5.847, 3.2, 11.169], [3.18, 0.217, 12.369], [0.049, 7.833, 7.966], [9.405, 3.171, 12.316], [2.859, 7.511, 6.564], [8.552, 5.715, 11.717], [9.984, 9.557, 5.965], [8.025, 0.635, 12.34], [9.77, 0.587, 6.457], [8.595, 3.86, 20.843], [1.602, 9.111, 20.85], [6.845, 10.524, 21.328], [3.345, 1.465, 22.857], [-0.243, 5.064, 19.165], [3.92, 1.483, 16.378], [1.758, 3.578, 18.554], [5.097, 2.612, 22.431], [5.448, 4.984, 17.054], [6.804, 7.812, 19.093], [3.35, 9.156, 22.808], [-0.161, 1.044, 17.619], [3.207, 7.883, 18.245], [1.598, 6.389, 21.04], [6.848, 6.715, 22.853], [-0.006, 7.771, 18.737], [6.847, 5.274, 21.327], [1.598, 3.861, 20.846], [1.268, 4.77, 17.042], [5.1, 3.858, 20.844], [3.346, 10.524, 21.332], [5.931, 1.837, 16.046], [8.597, 9.109, 20.847], [6.878, 6.414, 17.661], [-0.152, 6.715, 22.855], [5.095, 1.137, 21.043], [6.847, 1.466, 22.853], [1.558, 1.984, 17.008], [-0.278, 6.241, 17.43], [3.733, 2.586, 18.146], [8.596, 2.612, 22.428], [3.348, 3.907, 22.802], [8.542, 10.253, 17.198], [1.599, 7.86, 22.433], [1.597, 1.139, 21.042], [-0.154, 1.467, 22.855], [3.349, 6.713, 22.853], [3.616, 2.998, 15.168], [0.64, 7.14, 15.873], [3.316, 4.902, 19.186], [-0.153, 10.526, 21.331], [3.347, 5.274, 21.327], [8.596, 8.888, 18.744], [-0.037, 2.549, 18.969], [5.074, 3.936, 18.753], [0.412, 8.985, 15.118], [6.767, 2.644, 18.804], [1.196, 0.548, 14.244], [5.218, 10.422, 17.319], [5.098, 7.861, 22.429], [1.597, 2.612, 22.431], [-0.154, 9.157, 22.806], [4.977, 8.942, 18.63], [3.286, 10.226, 19.215], [6.902, 5.102, 19.234], [8.597, 1.136, 21.04], [1.68, 9.029, 18.738], [5.095, 9.109, 20.844], [6.984, 1.085, 17.622], [6.939, 10.309, 19.222], [5.098, 6.386, 21.038], [8.737, 2.255, 17.147], [6.844, 9.158, 22.803], [0.951, 9.826, 16.934], [6.847, 3.908, 22.805], [5.557, 7.744, 16.875], [-0.156, 3.908, 22.802], [-0.153, 5.276, 21.328], [8.598, 7.861, 22.432], [8.598, 6.388, 21.041], [-0.182, 10.319, 19.219], [8.674, 3.688, 18.707], [8.509, 7.531, 17.152], [6.771, 9.185, 15.112], [1.186, 3.168, 14.784], [8.537, 5.017, 17.127], [4.869, 6.257, 13.837], [9.159, 9.067, 14.46], [3.318, 6.522, 16.061], [6.026, 3.915, 14.812]]}, "run_times": ["melt and quench of 2 cells with the learned potential PET-MAD, 64 runs (152 atoms): 2,449 to 5,325 s each on 4 vCPUs (AMD EPYC, Intel Xeon).", "r²SCAN relaxation, 127 runs (152 atoms): 85 to 1,193 s each on 16 vCPUs (AMD EPYC, Intel Xeon).", "HSE06 single point, 4 runs (152 atoms): 328 to 542 s each on 16 vCPUs (AMD EPYC)."]}